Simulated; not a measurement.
{"formula": "HgBiAs", "space_group": "P3m1", "property": "relaxed structure and formation energy", "method": {"name": "r²SCAN+rVV10", "program": "dft", "known_error": "On compounds with a large volume per atom in our tests, it missed measured formation enthalpies by 0.06 eV per atom and volumes by 1.7% on average. Its competing phases and elements may have used one too. Put on one zero, their energies agreed within 0.13 meV per atom in nine of ten, but about one magnetic run in fifty ended in another state."}, "notes": ["The values with spin–orbit coupling rest on a further run, with no atom moved. All the others leave it out. In our tests on four compounds of Pb, formation energies lay 0.12 eV per atom below measured enthalpies on average without the coupling, and 0.03 below with it.", "The hull is built from a list of measured and predicted phases of these elements, in the same method. Most of those were relaxed by a learned potential and then loosely by DFT, which in a few left the potential's cell as it was.", "Without spin–orbit coupling, which lowers free atoms of Tl, Pb, Bi and Po, the cohesive energy is too high.", "The states at the Fermi level are averaged over about 0.1 eV.", "Our list of phases has no other structure of this formula, so none was compared."], "structure": {"cell": {"a": 4.116, "c": 5.602}, "sites": [["Hg", "1a", 0, 0, 0], ["Bi", "1b", "1/3", "2/3", 0.3952], ["As", "1c", "2/3", "1/3", 0.6705]], "relaxed_in": "r²SCAN+rVV10", "before_relaxation": {"source": "a calculated one from the Alexandria database", "space_group": "P3m1", "cell": {"a": 4.217, "c": 5.821}, "sites": [["Hg", "1a", 0, 0, 0], ["Bi", "1b", "1/3", "2/3", 0.4041], ["As", "1c", "2/3", "1/3", 0.6595]]}}, "values": {"formation_energy_eV_per_atom": 0.053, "energy_above_hull_meV_per_atom": 84, "cohesive_energy_eV_per_atom": 2.06, "band_gap_eV": 0.0, "states_at_fermi_level_per_eV_per_atom": 0.27, "unenhanced_sommerfeld_coefficient_mJ_per_K2_per_mol_of_atoms": 0.63, "density_g_per_cm3": 9.79, "volume_Å3_per_atom": 27.39, "magnetic_order": "none", "formation_energy_with_spin_orbit_eV_per_atom": 0.086, "band_gap_with_spin_orbit_eV": 0.0, "states_at_fermi_level_with_spin_orbit_per_eV_per_atom": 0.29, "dimensions_of_bonding": 3, "is_polar": true, "nearest_neighbours_Å": {"Bi–As": 2.83, "Hg–As": 3.01}, "neighbours": {"Hg": "3 As at 3.01 Å and 3 Bi at 3.25 Å", "Bi": "3 As at 2.83 Å and 3 Hg at 3.25 Å", "As": "3 Bi at 2.83 Å and 3 Hg at 3.01 Å"}, "lowest_mixture_of_other_formulas": [{"formula": "BiAs", "space_group": "R3m", "share_of_atoms": 0.667, "formation_energy_eV_per_atom": -0.046, "structure_is_by_analogy": true}, {"formula": "Hg", "share_of_atoms": 0.333}], "energy_above_that_mixture_meV_per_atom": 84}, "notes_on_the_results": {"notes": ["DFT reaches this structure both by itself and after a learned potential has taken the relaxation's first steps. No distortion of lower symmetry was looked for, except any that an order of spins or orbitals brings, so the crystal may be unstable against one.", "The formation energy is relative to solid Hg, rhombohedral Bi and grey As.", "No lower state came from starting with parallel spins.", "Its electrons could fill whole bands, but these overlap the next by at least 1.21 eV."]}, "run_times": {"relaxation_and_ground_state": ["The learned potential PET-MAD, first guess at the structure, which DFT may not use (3 atoms): 9 s on 4 vCPUs (Intel Xeon).", "r²SCAN+rVV10 single point, 5 runs (3 atoms): from 4 s (525 k-points, light settings) to 37 s (525 k-points, spin-polarised, light settings) on 4 vCPUs, summing to 74 s.", "r²SCAN+rVV10 relaxation, 5 runs (3 atoms): from 5 s (240 k-points, 6 steps) to 59 s (3,072 k-points, 7 steps) on 4 vCPUs, summing to 1.9 min.", "r²SCAN+rVV10 single point with band energies (3 atoms, 700 k-points, bands at 304 k-points): 11 s on 4 vCPUs (AMD EPYC 9R45).", "r²SCAN+rVV10 single point with density of states (3 atoms, 1,920 k-points): 36 s on 4 vCPUs (Intel Xeon Platinum 8375C).", "r²SCAN+rVV10+SOC single point with density of states (3 atoms, 1,920 k-points): 24 s on 16 vCPUs (Intel Xeon).", "Together these used 23 vCPU-minutes."]}}